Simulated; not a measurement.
{"formula": "Na3PtO4", "space_group": "P2/c", "property": "orbital make-up of the electronic states", "method": {"name": "r²SCAN, with Löwdin's projections of the states", "program": "our DFT code", "known_error": "In our tests on 61 crystals, our DFT code and VASP agreed within 0.05 eV on a centre and 1 point on a share nine times in ten, but another choice of orbitals often changes a share by 10 to 60% of itself, and typically moves a centre by 0.1 eV, or by 0.3 for an early metal's d and 0.7 for a metal's p."}, "notes": ["Our DFT code projects the states on free atoms' orbitals, made orthogonal by Löwdin's method, and our own script averages over energy, so counts and shares are approximate.", "A shell's centre is the mean energy of the middle 80% of its filled states, over all its element's atoms, and its marks are the means around their 10% and 90% points. Its count includes its share of the bonds, so a formally empty shell has one too.", "What a shell has below the lowest energy that is counted, as in the 2s bands of N, O and F, is left out, so its count can be short.", "Energies are from the valence-band top, and states are counted down to −12 eV. A shell may have gaps between its marks, so its centre is a mean and needn't be a level. Weight in a distant band can pull a mark far out, and the centre too.", "The shares of the highest filled and the lowest empty state are means over any states that are degenerate with them. Those within 0.3 eV can differ, since a flatter band nearby can outweigh that state.", "The rest of the states lies in shells that aren't named, such as most elements' outer s, or in no orbital, as between the atoms. Most metals' empty p shells aren't projected on, so their neighbours' counts and shares take in part of that weight.", "These states are calculated without spin–orbit coupling, which would split Pt 5d, and could mix or swap the make-up of the band edges.", "The remaining notes are on the crystal's structure and ground state.", "The ground state's band edges weren't searched for again with spin–orbit coupling, so its gap with that may be too wide. The ground state's two gaps alone don't show whether spin–orbit coupling has inverted the bands.", "r²SCAN can choose the wrong magnetic order, or give one to a crystal that really has none."], "caution": "The crystal's structure or ground state is in some doubt; see the notes after the results.", "values": {"filled_shells": {"Pt 5d": {"electrons_per_atom": 7.4, "centre_eV": -4.47, "lower_mark_eV": -6.5, "upper_mark_eV": -0.6}, "O 2p": {"electrons_per_atom": 5.0, "centre_eV": -2.8, "lower_mark_eV": -6.0, "upper_mark_eV": -0.7}}, "shares_within_0.3_eV_of_the_valence_band_top_percent": {"O 2p": 67, "Pt 5d": 30, "the rest": 3}, "shares_within_0.3_eV_of_the_conduction_band_bottom_percent": {"O 2p": 60, "Pt 5d": 36, "the rest": 4}, "shares_of_the_highest_filled_state_percent": {"O 2p": 71, "Pt 5d": 28, "the rest": 1}, "shares_of_the_lowest_empty_state_percent": {"O 2p": 57, "Pt 5d": 38, "the rest": 5}}, "structure": {"cell": {"a": 5.626, "b": 6.41, "c": 5.473, "beta": 109.66}, "sites": [["Na", "2e", 0, 0.1163, 0.25], ["Na", "2e", 0, 0.6176, 0.25], ["Na", "2f", 0.5, 0.8859, 0.25], ["Pt", "2f", 0.5, 0.3796, 0.25], ["O", "4g", 0.2768, 0.1695, 0.0329], ["O", "4g", 0.3008, 0.3926, 0.5022]], "relaxed_in": "r²SCAN", "starting_structure": "a calculated one from the Alexandria database"}, "ground_state": {"method": "r²SCAN", "program": "our DFT code", "energy_above_hull_meV_per_atom": 8, "magnetic_order": "antiferromagnetic"}, "notes_on_the_results": {"notes": ["The remaining notes are on the crystal's structure and ground state.", "In r²SCAN, a gap as narrow as this crystal's is often half the real one, or less."]}, "run_times": {"this_property": ["Our DFT code, r²SCAN single point with density of states (32 atoms, 96 k-points, 539-point k-mesh for the density of states, spin-polarised): 3.9 min on 16 vCPUs (Intel Xeon)."]}}